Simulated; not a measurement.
{"property": "adsorption energy", "adsorbate": "ZrCp(NMe2)3", "adsorbate_name": "(cyclopentadienyl)tris(dimethylamido)zirconium", "adsorbate_formula": "C11H23N3Zr", "surface": "bare Pd(111)", "series": ["Adsorption of compounds of Zr on bare Pd(111), changing the ligands", "Adsorption of ZrCp(NMe2)3 on the close-packed faces of bare metals, changing the metal"], "definition": "The energy of the slab with one adsorbate, less those of the relaxed clean slab and the free adsorbate, so that a negative one means binding. It has no zero-point, thermal or spin–orbit term.", "method": "Plane-wave PAW DFT, with a dipole correction and Gaussian smearing of 0.2 eV, extrapolated to none. r²SCAN+rVV10 relaxed the slabs at a cutoff of 570 eV with a shifted 2×2 mesh, and their energies are single points with a shifted 3×3 mesh. rev-vdW-DF2 and vdW-DF2 each relaxed the lowest structure and its references again, with no search of its own (so a looser form may be lower in it) and with the slab scaled to its own lattice, at 510 eV (570 for vdW-DF2). The free adsorbate is in a box, at Γ with 0.01 eV of smearing, relaxed from a conformer that the learned potential OrbMol chose. The DFT code's cutoffs are the middle of a smooth edge, and its single points have its search for lower electronic states. The slab's runs have no spin, though r²SCAN+rVV10 would lower the clean one's free energy at this smearing by 0.43 eV by making it magnetic, which is probably an artefact.", "slab": "The slab was cut from the bulk crystal, with 4 atomic layers. The lowest 2 are held at the bulk's places. Its cell has 64 Pd, and one adsorbate on one side, which is 0.95 per nm².", "search": "The learned potential PET-MAD with D3 and another learned potential proposed poses from 240 starts and 48 further moves. DFT took a few steps in 14 trials, and went on to relax 3. The search was for the whole molecule, and didn't look for its reactions, whose products may lie much lower. A further search with PET-MAD, from 80 more starts, let the molecule's ligands slip on its metal, and DFT's trials include its best whole poses. Starts were put in contact, so a barrier may lie between the gas and a structure here.", "known_errors": "Against 16 measured energies of NH₃ and small organic molecules on Cu, Ag, Au and Pt, r²SCAN+rVV10 failed our check. It missed them by 0.22 eV on average (31% of their mean), always binding too strongly, and changes between like cases by 0.22 eV (42%). The other methods' errors in the energies were 11% in rev-vdW-DF2, 34% in vdW-DF2 and 55% in RPBE (4 cases). None of those adsorbates had Zr. Against the RPA on its own structures, on Cu, Ru, Mo and TiN, r²SCAN+rVV10 bound molecules more strongly by 0.42 eV on average (44%, in 38 cases), and atoms and radicals by 0.45 eV (12%, in 17). rev-vdW-DF2 did so by 21% and 13%. In 70 random cases, two searches that were at least as thorough as this one differed by over 0.05 eV in five (by up to 1.2 eV, or about 50%), and in a sixth only one of them found a minimum with the molecule whole. So a lower structure is missed in a few per cent or more. In 25 cases, 1.3 to 2 times the area moved the energy by 0.02 eV on average (1%), and 0.19 at most. On ten metallic faces two more held layers moved CO's and O's energies by 0.06 eV on average (2%), and by 0.13 at most.", "doubts": ["Some of these results are doubtful; see the notes after them."], "adsorption_energy_eV": {"r²SCAN+rVV10": -3.33, "rev-vdW-DF2": -2.66, "vdW-DF2": -1.49}, "agreement": "The 3 functionals agree on the sign. They span 1.84 eV, or 55% of r²SCAN+rVV10's value.", "log10_of_the_desorption_rate_per_s": {"about": "Only an estimate, which takes the binding energy for the barrier. Its prefactor of 1e16 per second is assumed, and could be off by two or three powers of ten. Each 0.1 eV of error in the energy is about another, and r²SCAN+rVV10 mostly binds too strongly, so the true rate is probably higher, and may lie outside the range. A reaction may come first.", "150 °C": {"r²SCAN+rVV10": -24, "range_over_the_functionals": [-24, -2]}, "300 °C": {"r²SCAN+rVV10": -13, "range_over_the_functionals": [-13, 3]}}, "in_r²SCAN+rVV10": {"geometry": {"about": "A bond here is a distance within 0.4 Å of the sum of two covalent radii, or 0.3 Å with H.", "binding": "3 of its N are each bonded to 1 Pd of the surface.", "bonds_to_the_surface": {"adsorbate N (which had bonds to 2 C and 1 Zr) to surface Pd": {"ang": [2.15, 2.16, 2.17], "bond_index_ICOBI": [0.31, 0.31, 0.3]}}, "height_of_its_lowest_N_over_the_outermost_Pd_ang": 2.33, "its_most_changed_bonds_free_and_adsorbed_ang": {"Zr–N": [[2.061, 2.194], [2.061, 2.19], [2.073, 2.187]], "Zr–C": [[2.536, 2.619], [2.567, 2.647], [2.561, 2.605], [2.585, 2.62]], "C–N": [[1.442, 1.464], [1.444, 1.463], [1.445, 1.463], [1.446, 1.463]]}, "largest_move_in_the_slab_but_for_H_ang": {"Pd": 0.3}, "shortest_distance_to_its_periodic_images_ang": 3.07}, "parts_of_the_energy_eV": {"straining_the_slab": 0.44, "straining_the_adsorbate": 1.37, "between_its_periodic_images_without_the_slab": -0.06, "joining_the_two_in_those_shapes": -5.08}, "rVV10's_term_within_the_whole_eV": -1.45, "bader_charges_e": {"net_on_the_adsorbate's_atoms": 0.37, "at_its_closest_bonds_before_and_after": {"adsorbate N (which had bonds to 2 C and 1 Zr)": [-1.24, -1.12], "surface Pd": [-0.03, 0.04]}}, "dipole_of_the_free_adsorbate_debye": 0.41, "work_function_clean_and_covered_eV": [5.33, 3.36], "d_band_centre_of_the_clean_site_from_the_fermi_level_eV": {"Pd": -1.82}, "other_relaxed_structures": [{"binding": "3 of its N are each bonded to 1 Pd of the surface.", "closest_bonds": ["adsorbate N (which had bonds to 2 C and 1 Zr) to surface Pd, 2.16 Å", "adsorbate N (which had bonds to 2 C and 1 Zr) to surface Pd, 2.17 Å"], "energy_from_the_same_zero_eV": -3.27}, {"binding": "Its Zr is bonded to 2 Pd of the surface; 2 of its N are each bonded to 1 Pd of the surface.", "closest_bonds": ["adsorbate Zr (which had bonds to 5 C and 3 N) to surface Pd, 2.77 Å", "adsorbate Zr (which had bonds to 5 C and 3 N) to surface Pd, 3.01 Å"], "energy_from_the_same_zero_eV": -3.05}], "structure": {"about": "In Å, from the slab's nearest atom, with z along the outward normal.", "cell_ang": [[11.004, 0.0, 0.0], [-5.502, 9.529, 0.0], [0.0, 0.0, 31.0]], "adsorbate": ["Zr 2.75 3.21 2.87", "C 1.91 2.40 5.21", "C 1.59 3.77 5.15", "C 2.80 4.49 5.18", "C 3.87 3.57 5.21", "C 3.31 2.27 5.23", "H 1.20 1.59 5.25", "H 0.60 4.20 5.12", "H 2.90 5.56 5.20", "H 4.92 3.82 5.25", "H 3.86 1.34 5.31", "C 0.84 0.66 2.74", "N 0.92 2.09 2.44", "C -0.36 2.69 2.84", "H 0.58 0.48 3.79", "H 0.04 0.18 2.14", "H 1.77 0.14 2.50", "H -0.56 2.50 3.90", "H -1.19 2.26 2.25", "H -0.36 3.77 2.65", "C 5.88 2.73 2.85", "N 4.61 2.11 2.47", "C 4.70 0.69 2.80", "H 6.10 2.54 3.91", "H 6.71 2.30 2.25", "H 5.87 3.81 2.66", "H 5.48 0.21 2.18", "H 5.00 0.55 3.85", "H 3.77 0.17 2.60", "C 1.58 6.14 2.78", "N 2.77 5.35 2.42", "C 3.96 6.14 2.75", "H 1.56 7.08 2.19", "H 1.59 6.42 3.84", "H 0.66 5.60 2.54", "H 3.98 7.07 2.15", "H 3.97 6.43 3.81", "H 4.87 5.59 2.51"], "nearest_atoms_of_the_slab": ["Pd 0.00 0.00 0.00", "Pd 2.76 4.82 0.33", "Pd 1.36 2.40 0.35", "Pd 4.15 7.19 0.00", "Pd 4.16 2.40 0.37", "Pd 5.52 0.01 0.02", "Pd 1.37 7.19 0.01", "Pd 6.91 2.41 0.02", "Pd -1.39 2.41 0.02", "Pd 2.76 -0.01 0.04", "Pd 5.54 4.80 0.04", "Pd -0.02 4.80 0.06", "Pd 2.76 9.56 0.04", "Pd 1.40 -2.37 0.05", "Pd -1.37 7.17 0.05", "Pd -2.74 4.79 0.06"]}}, "as_the_other_functionals_relaxed_it": {"rev-vdW-DF2": {"lattice_longer_by_percent": 0.6, "bond_from_its_N_to_Pd_ang": 2.18}, "vdW-DF2": {"lattice_longer_by_percent": 5.1, "bond_from_its_N_to_Pd_ang": 2.29}}, "orbital_levels_from_the_vacuum_eV": {"about": "An empty level within 1.2 eV of the vacuum is left out.", "r²SCAN+rVV10": {"free_adsorbate": {"highest_filled": -4.51}}}, "notes_on_the_results": {"doubts": ["In vdW-DF2 an atom of the slab far from the adsorbate moved by 0.4 Å, so that value may depend on the size of the cell, and compare two forms of the slab."]}, "runs_below": "They are those on the slab with its adsorbate, and any that ran out of memory. The references' had like inputs, and are left out with their warnings. The first steps were stopped after six on purpose, which the DFT code can call a failure.", "run_times": ["run in the DFT code that needed more memory: 65 s on 8 vCPUs (AMD EPYC).", "relaxations with a learned potential, and not DFT (102 atoms): 49 s on one shared H100.", "search for poses with the learned potential PET-MAD-S 1.6.0 and D3, 2 runs (102 atoms): 1,568 to 2,018 s each on 16 vCPUs (AMD EPYC).", "r²SCAN+rVV10 first steps from several poses in the DFT code, 4 runs (102 atoms): 547 to 2,185 s each on 8 vCPUs (AMD EPYC, Intel Xeon).", "r²SCAN+rVV10 relaxation, 3 runs (102 atoms): 102 to 307 s each on 8 vCPUs (AMD EPYC, Intel Xeon).", "r²SCAN+rVV10 single point, 3 runs (102 atoms): 336 to 658 s each on 16 vCPUs (AMD EPYC).", "rev-vdW-DF2 relaxation (102 atoms): 933 s on 8 vCPUs (Intel Xeon).", "rev-vdW-DF2 single point (102 atoms): 159 s on 16 vCPUs (Intel Xeon).", "vdW-DF2 relaxation (102 atoms): 911 s on 8 vCPUs (AMD EPYC).", "vdW-DF2 single point (102 atoms): 231 s on 16 vCPUs (Intel Xeon)."]}